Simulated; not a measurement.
{"formula": "Y3BiO6", "space_group": "Cmc2_1", "property": "band gap", "method": {"name": "HSE06, without phonons or spin–orbit coupling, but for the values that name the coupling", "program": "dft", "known_error": "In our tests on 56 compounds of Tl, Pb or Bi, HSE06 without spin–orbit coupling missed the measured gap by 0.5 eV on average, and was usually too wide."}, "notes": ["The change that spin–orbit coupling makes to the gap is from HSE06 made self-consistent with it.", "In our tests on 16 gaps under 4 eV, HSE06 with the coupling was 0.2 eV narrower than measured on average, and it can be 1 eV narrower in an ionic crystal."], "values": {"band_gap_eV": 2.73, "gap_type": "direct", "valence_top_at": "Γ", "conduction_bottom_at": "Γ", "least_direct_gap_eV": 2.73, "band_gap_with_spin_orbit_eV": 2.36, "least_direct_gap_with_spin_orbit_eV": 2.36}, "structure": {"cell": {"a": 8.876, "b": 11.233, "c": 5.795}, "sites": [["Y", "4a", 0, 0.0999, 0], ["Y", "8b", 0.1956, 0.3942, 0.0501], ["Bi", "4a", 0, 0.3213, 0.5672], ["O", "4a", 0, 0.2788, 0.165], ["O", "4a", 0, 0.4783, 0.8132], ["O", "8b", 0.1629, 0.0196, 0.2705], ["O", "8b", 0.1678, 0.2321, 0.7713]], "relaxed_in": "r²SCAN", "starting_structure": "a calculated one from the Alexandria database"}, "ground_state": {"method": "r²SCAN", "program": "dft", "energy_above_hull_meV_per_atom": 96, "band_gap_eV": 2.14, "band_gap_with_spin_orbit_eV": 1.8, "magnetic_order": "none"}, "run_times": {"this_property": ["HSE06 single point with band energies, 2 runs (20 atoms): 40 s (3×3×3 k-mesh, bands at 2 k-points) and 49 s (36 k-points, bands at 5 k-points) on 16 vCPUs (AMD EPYC).", "HSE06+SOC single point with band energies (20 atoms, 3×3×3 k-mesh, bands at 2 k-points): 2.5 min on 32 vCPUs (AMD EPYC).", "Together these used 1.7 vCPU-hours."]}}